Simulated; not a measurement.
{"series": "a molecule that passivates one dangling bond and frees an H atom (at H128, a dangling bond on Si, backed by three O) in a stack of SiO₂ on Si(001) (model 4), by the molecule", "what_changes": "the molecule", "about": "These values are gathered from the members' own records, and the series may have further members that aren't given here. A pair of members is compared in the methods that have both. The methods disagree on it if two put it in opposite orders, each by more than any stated margin, and it's otherwise too close to tell if one is within that margin. Signs are counted likewise. A percentage is null where the mean size is within the margin. Agreement between methods doesn't show that they're right.", "quantities": [{"quantity": "the barrier from the start, in eV", "methods_and_checks": ["Plane-wave PAW DFT, with waves that fade out about a cutoff of 510 eV and end at 561, the one k-point (¼, ¼, ¼) and 0.01 eV of Gaussian smearing. A learned potential proposed each route, and r²SCAN and HSE06 each relaxed its ends and its elastic band, unless a member's note says otherwise. The other hybrids are single points on HSE06's path, and the other functionals on r²SCAN's. Each member has its own lowest route, so the partner atoms can differ, as well as what the series changes. A route has a start and an end. Each is this route's own local minimum, with the reactants or the products side by side, and their lowest form can lie well under it. A site alone was relaxed once from the clean stack's structure, with no search for lower forms. Against 10 measured activation energies of H₂'s reaction with dangling bonds and of the H's loss, with zero-point terms, HSE06 was 0.35 eV off on average (16% of their size). That missed our marks, but beat predicting no change between like cases. The others' mean misses were: HISS 0.36 eV (17%), r²SCAN 0.39 eV (18%). At the Si and Ge of a channel, its barriers counted from H₂ in the gas were on average 0.33 eV too low (21%), and its energies to free an H atom 0.48 eV too high (18%). Some of the measured barriers count from H₂ dissolved in the oxide, which could move that first error by 0.1 eV (6%) either way. Those are all in Si, SiGe, SiC or SiO₂, and no other material's, passivant's or step's energy was checked."], "members": [{"member": "HF", "note": "In HSE06 and r²SCAN the H that is given off ends bonded to O255, and not as a free atom. In r²SCAN another route's start, with the reactants placed otherwise, lies 0.14 eV under this one's, so the barrier from there is that much higher.", "HSE06": 0.7, "HISS": 0.88, "LC-ωPBE": 1.12, "r²SCAN": 0.58, "r²SCAN+rVV10": 0.56, "RPBE": 0.49}, {"member": "H₂", "note": "In r²SCAN another route's end, with the products placed otherwise, lies 0.51 eV under this one's, so the barrier from there is that much higher.", "HSE06": 0.51, "HISS": 0.52, "LC-ωPBE": 0.56, "r²SCAN": 0.51, "r²SCAN+rVV10": 0.51, "RPBE": 0.62}], "agreement": {"margin": 0.05, "all methods": {"on_each_member's_sign": {"agree": 2, "disagree": 0}, "on_each_pair's_order": {"agree": 0, "disagree": 1}}, "HISS against HSE06": {"on_each_member's_sign": {"agree": 2, "disagree": 0}, "on_each_pair's_order": {"agree": 1, "disagree": 0}, "mean_difference": 0.095, "mean_absolute_difference_as_percent_of_the_mean_size": 15.7, "mean_absolute_difference_in_changes_between_members_as_percent_of_their_mean_size": 89.5}, "LC-ωPBE against HSE06": {"on_each_member's_sign": {"agree": 2, "disagree": 0}, "on_each_pair's_order": {"agree": 1, "disagree": 0}, "mean_difference": 0.235, "mean_absolute_difference_as_percent_of_the_mean_size": 38.8, "mean_absolute_difference_in_changes_between_members_as_percent_of_their_mean_size": 194.7}, "r²SCAN against HSE06": {"on_each_member's_sign": {"agree": 2, "disagree": 0}, "on_each_pair's_order": {"agree": 1, "disagree": 0}, "mean_difference": -0.06, "mean_absolute_difference_as_percent_of_the_mean_size": 9.9, "mean_absolute_difference_in_changes_between_members_as_percent_of_their_mean_size": 63.2}, "r²SCAN+rVV10 against HSE06": {"on_each_member's_sign": {"agree": 2, "disagree": 0}, "on_each_pair's_order": {"agree": 0, "disagree": 0, "too_close_to_tell": 1}, "mean_difference": -0.07, "mean_absolute_difference_as_percent_of_the_mean_size": 11.6, "mean_absolute_difference_in_changes_between_members_as_percent_of_their_mean_size": 73.7}, "RPBE against HSE06": {"on_each_member's_sign": {"agree": 2, "disagree": 0}, "on_each_pair's_order": {"agree": 0, "disagree": 1}, "mean_difference": -0.05, "mean_absolute_difference_as_percent_of_the_mean_size": 26.4, "mean_absolute_difference_in_changes_between_members_as_percent_of_their_mean_size": 168.4}}}, {"quantity": "the top's height over the separated reactants, with the site neutral, any molecule in the gas and any carrier at the band edge of Si, in eV", "methods_and_checks": ["Plane-wave PAW DFT, with waves that fade out about a cutoff of 510 eV and end at 561, the one k-point (¼, ¼, ¼) and 0.01 eV of Gaussian smearing. A learned potential proposed each route, and r²SCAN and HSE06 each relaxed its ends and its elastic band, unless a member's note says otherwise. The other hybrids are single points on HSE06's path, and the other functionals on r²SCAN's. Each member has its own lowest route, so the partner atoms can differ, as well as what the series changes. A route has a start and an end. Each is this route's own local minimum, with the reactants or the products side by side, and their lowest form can lie well under it. A site alone was relaxed once from the clean stack's structure, with no search for lower forms. Against 10 measured activation energies of H₂'s reaction with dangling bonds and of the H's loss, with zero-point terms, HSE06 was 0.35 eV off on average (16% of their size). That missed our marks, but beat predicting no change between like cases. The others' mean misses were: HISS 0.36 eV (17%), r²SCAN 0.39 eV (18%). At the Si and Ge of a channel, its barriers counted from H₂ in the gas were on average 0.33 eV too low (21%), and its energies to free an H atom 0.48 eV too high (18%). Some of the measured barriers count from H₂ dissolved in the oxide, which could move that first error by 0.1 eV (6%) either way. Those are all in Si, SiGe, SiC or SiO₂, and no other material's, passivant's or step's energy was checked."], "members": [{"member": "HF", "note": "In HSE06 and r²SCAN the H that is given off ends bonded to O255, and not as a free atom. In r²SCAN another route's start, with the reactants placed otherwise, lies 0.14 eV under this one's, so the barrier from there is that much higher.", "HSE06": 0.78, "HISS": 0.93, "LC-ωPBE": 1.22, "r²SCAN": 0.5, "r²SCAN+rVV10": 0.33, "RPBE": 0.83}, {"member": "H₂", "note": "In r²SCAN another route's end, with the products placed otherwise, lies 0.51 eV under this one's, so the barrier from there is that much higher.", "HSE06": 0.64, "HISS": 0.62, "LC-ωPBE": 0.7, "r²SCAN": 0.58, "r²SCAN+rVV10": 0.49, "RPBE": 0.93}], "agreement": {"margin": 0.05, "all methods": {"on_each_member's_sign": {"agree": 2, "disagree": 0}, "on_each_pair's_order": {"agree": 0, "disagree": 1}}, "HISS against HSE06": {"on_each_member's_sign": {"agree": 2, "disagree": 0}, "on_each_pair's_order": {"agree": 1, "disagree": 0}, "mean_difference": 0.065, "mean_absolute_difference_as_percent_of_the_mean_size": 12.0, "mean_absolute_difference_in_changes_between_members_as_percent_of_their_mean_size": 121.4}, "LC-ωPBE against HSE06": {"on_each_member's_sign": {"agree": 2, "disagree": 0}, "on_each_pair's_order": {"agree": 1, "disagree": 0}, "mean_difference": 0.25, "mean_absolute_difference_as_percent_of_the_mean_size": 35.2, "mean_absolute_difference_in_changes_between_members_as_percent_of_their_mean_size": 271.4}, "r²SCAN against HSE06": {"on_each_member's_sign": {"agree": 2, "disagree": 0}, "on_each_pair's_order": {"agree": 0, "disagree": 1}, "mean_difference": -0.17, "mean_absolute_difference_as_percent_of_the_mean_size": 23.9, "mean_absolute_difference_in_changes_between_members_as_percent_of_their_mean_size": 157.1}, "r²SCAN+rVV10 against HSE06": {"on_each_member's_sign": {"agree": 2, "disagree": 0}, "on_each_pair's_order": {"agree": 0, "disagree": 1}, "mean_difference": -0.3, "mean_absolute_difference_as_percent_of_the_mean_size": 42.3, "mean_absolute_difference_in_changes_between_members_as_percent_of_their_mean_size": 214.3}, "RPBE against HSE06": {"on_each_member's_sign": {"agree": 2, "disagree": 0}, "on_each_pair's_order": {"agree": 0, "disagree": 1}, "mean_difference": 0.17, "mean_absolute_difference_as_percent_of_the_mean_size": 23.9, "mean_absolute_difference_in_changes_between_members_as_percent_of_their_mean_size": 171.4}}}, {"quantity": "the reaction energy between the separated reactants and products, in eV", "methods_and_checks": ["Plane-wave PAW DFT, with waves that fade out about a cutoff of 510 eV and end at 561, the one k-point (¼, ¼, ¼) and 0.01 eV of Gaussian smearing. A learned potential proposed each route, and r²SCAN and HSE06 each relaxed its ends and its elastic band, unless a member's note says otherwise. The other hybrids are single points on HSE06's path, and the other functionals on r²SCAN's. Each member has its own lowest route, so the partner atoms can differ, as well as what the series changes. A route has a start and an end. Each is this route's own local minimum, with the reactants or the products side by side, and their lowest form can lie well under it. A site alone was relaxed once from the clean stack's structure, with no search for lower forms. Against 10 measured activation energies of H₂'s reaction with dangling bonds and of the H's loss, with zero-point terms, HSE06 was 0.35 eV off on average (16% of their size). That missed our marks, but beat predicting no change between like cases. The others' mean misses were: HISS 0.36 eV (17%), r²SCAN 0.39 eV (18%). At the Si and Ge of a channel, its barriers counted from H₂ in the gas were on average 0.33 eV too low (21%), and its energies to free an H atom 0.48 eV too high (18%). Some of the measured barriers count from H₂ dissolved in the oxide, which could move that first error by 0.1 eV (6%) either way. Those are all in Si, SiGe, SiC or SiO₂, and no other material's, passivant's or step's energy was checked."], "members": [{"member": "HF", "note": "In HSE06 and r²SCAN the H that is given off ends bonded to O255, and not as a free atom. In r²SCAN another route's start, with the reactants placed otherwise, lies 0.14 eV under this one's, so the barrier from there is that much higher.", "HSE06": -0.96, "HISS": -1.12, "LC-ωPBE": -1.05, "r²SCAN": -1.04, "r²SCAN+rVV10": -1.11, "RPBE": -0.58}, {"member": "H₂", "note": "In r²SCAN another route's end, with the products placed otherwise, lies 0.51 eV under this one's, so the barrier from there is that much higher.", "HSE06": 0.3, "HISS": 0.22, "LC-ωPBE": 0.26, "r²SCAN": 0.43, "r²SCAN+rVV10": 0.41, "RPBE": 0.55}], "agreement": {"margin": 0.05, "all methods": {"on_each_member's_sign": {"agree": 2, "disagree": 0}, "on_each_pair's_order": {"agree": 1, "disagree": 0}}, "HISS against HSE06": {"on_each_member's_sign": {"agree": 2, "disagree": 0}, "on_each_pair's_order": {"agree": 1, "disagree": 0}, "mean_difference": -0.12, "mean_absolute_difference_as_percent_of_the_mean_size": 19.0, "mean_absolute_difference_in_changes_between_members_as_percent_of_their_mean_size": 6.3}, "LC-ωPBE against HSE06": {"on_each_member's_sign": {"agree": 2, "disagree": 0}, "on_each_pair's_order": {"agree": 1, "disagree": 0}, "mean_difference": -0.065, "mean_absolute_difference_as_percent_of_the_mean_size": 10.3, "mean_absolute_difference_in_changes_between_members_as_percent_of_their_mean_size": 4.0}, "r²SCAN against HSE06": {"on_each_member's_sign": {"agree": 2, "disagree": 0}, "on_each_pair's_order": {"agree": 1, "disagree": 0}, "mean_difference": 0.025, "mean_absolute_difference_as_percent_of_the_mean_size": 16.7, "mean_absolute_difference_in_changes_between_members_as_percent_of_their_mean_size": 16.7}, "r²SCAN+rVV10 against HSE06": {"on_each_member's_sign": {"agree": 2, "disagree": 0}, "on_each_pair's_order": {"agree": 1, "disagree": 0}, "mean_difference": -0.02, "mean_absolute_difference_as_percent_of_the_mean_size": 20.6, "mean_absolute_difference_in_changes_between_members_as_percent_of_their_mean_size": 20.6}, "RPBE against HSE06": {"on_each_member's_sign": {"agree": 2, "disagree": 0}, "on_each_pair's_order": {"agree": 1, "disagree": 0}, "mean_difference": 0.315, "mean_absolute_difference_as_percent_of_the_mean_size": 50.0, "mean_absolute_difference_in_changes_between_members_as_percent_of_their_mean_size": 10.3}}}]}